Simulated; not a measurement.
{"formula": "Zn3AsAt3", "space_group": "Pm", "property": "refractive index and optical absorption", "method": {"name": "r²SCAN+rVV10 by independent particles, moved to HSE06's gap, without excitons, local fields, phonons or spin–orbit coupling", "program": "dft", "known_error": "In our tests on 54 crystals with direct gaps over 1.2 eV, it missed the refractive index measured below the gap by 3% on average, while Abbe numbers were about a quarter too high, and absorption near the edge was often only half the measured."}, "notes": ["If p, d or f levels of At form a band edge, spin–orbit coupling mixes them, which can shrink the spread between polarisations.", "The onsets share the error of HSE06's gap. We have no test against measurement on compounds of Po or At, and in our tests on 56 of Tl, Pb or Bi, HSE06 without spin–orbit coupling missed the measured gap by 0.5 eV on average, and was usually too wide.", "The remaining notes are on the crystal's structure and ground state.", "Nearly all the compounds of At from which the hull is built are copies of like elements' compounds, so a missing competing phase is likelier than usual.", "Spin–orbit coupling, left out unless a result names it, is strong in At. In our r²SCAN tests it raised four astatides' formation energies by 0.2 eV per At atom, lowered KAtF₄'s by as much, and narrowed the astatides' gaps by up to 0.9 eV.", "The gap in r²SCAN+rVV10 is typically 20 to 30% too narrow, by our tests.", "With spin–orbit coupling a gap in r²SCAN+rVV10 is usually too narrow, so it needn't be nearer the real one than the gap without."], "caution": "Some of these results are doubtful; see the notes after them.", "values": {"refractive_index_at_long_wavelengths": 2.57, "electronic_permittivity": 6.59, "refractive_index_at_589_nm": 2.88, "refractive_index_at_589_nm_by_polarisation": {"along b": 2.85, "at 23° from a": 2.89, "at 23° from c": 2.91}, "birefringence_at_long_wavelengths": 0.036, "birefringence_at_589_nm": 0.069, "abbe_number": null, "onset_of_direct_absorption_at_1_per_μm_eV": 1.92, "onset_above_band_gap_eV": 0.06, "onset_of_direct_absorption_at_10_per_μm_eV": 3.06, "direct_absorption_at_589_nm_per_μm": 2.4, "efficiency_of_an_ideal_solar_cell_0.5_μm_thick_by_direct_absorption_percent": 23.2}, "structure": {"cell": {"a": 7.074, "b": 4.249, "c": 7.482, "beta": 90.11}, "sites": [["Zn", "1a", 0, 0, 0], ["Zn", "1a", 0.4607, 0, 0.7364], ["Zn", "1b", 0.028, 0.5, 0.592], ["As", "1a", 0.1253, 0, 0.7059], ["At", "1a", 0.6232, 0, 0.0628], ["At", "1b", 0.1363, 0.5, 0.2134], ["At", "1b", 0.626, 0.5, 0.5426]], "relaxed_in": "r²SCAN+rVV10", "starting_structure": "a guess, made by putting other elements into another crystal's structure, with its cell estimated from like compounds, by learned potentials and a fit to DFT's volumes"}, "ground_state": {"method": "r²SCAN+rVV10", "program": "dft", "energy_above_hull_meV_per_atom": 0, "magnetic_order": "none"}, "notes_on_the_results": {"notes": ["Every transition is moved up by 0.42 eV, which makes the least direct gap 1.86 eV, as in HSE06. That is also its band gap.", "The transition across r²SCAN+rVV10's least direct gap, at Γ, is allowed: its Kane energy 2|p|²/m is 8.43 eV, as a mean over polarisations. That is summed over the 2 transitions within about 0.03 eV of the lowest.", "Some polarisation reaches 1 per μm at 1.89 eV, and at 2.13 eV all of them do, a spread of 0.24 eV. The first polarisation lies along b and the last at 11° from a, 90° apart.", "Up to 9 eV, the mean ε₂, smoothed by 0.1 eV, has a peak of 11 at 4.4 eV.", "Light of 589 nm lies above the direct gap, so the index there is the real part of a complex one, which we haven't tested and which can change fast with the wavelength. The mean index rises by 0.0754 from 656 to 486 nm, for an Abbe number of 25.0, which doesn't count, since the crystal absorbs at or near those wavelengths.", "Sunlight (AM1.5G) offers 18.1 mA/cm² above the band gap of 1.86 eV, of which a film 500 nm thick on a mirror, with no reflection at its front, absorbs 16.2. With only the radiative loss of a perfect absorber with that gap, a film's efficiency would be 23.2%.", "Spin–orbit coupling, which is left out, narrows the least direct gap by 0.72 eV, and may move the onsets by as much. The absorption at 589 nm could then be much stronger. A solar cell's efficiency could be far from this one."]}, "run_times": {"this_property": ["HSE06 single point with band energies (7 atoms, 72 k-points, bands at 1 k-point): 76 s on 16 vCPUs (Intel Xeon).", "r²SCAN+rVV10 single point with independent-particle optics, 2 runs (7 atoms, 72 k-points): 46 s (1 k-point for the optics, 12 empty bands) and 7.7 min (40 empty bands, k·p interpolation between the k-points) on 4 vCPUs (Intel Xeon).", "Together these used 54 vCPU-minutes."]}}